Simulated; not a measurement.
{"formula": "VCuSb", "space_group": "I4/mmm", "property": "optical response and colour of a metal", "method": {"name": "r²SCAN", "program": "dft", "known_error": "In our tests on 21 metals, its reflectance near 633 nm missed the measured one by 4 percentage points in the median, but by 19 to 28 in copper, TiN and AuAl₂, and in an earlier test by 38 in VN."}, "notes": ["The spectrum is that of independent particles, without local fields or spin–orbit coupling. The free electrons' damping isn't calculated, but taken as 0.1 eV. The transitions between bands are smeared by 0.1 eV, and their lifetimes, which would smooth peaks and dips, are left out.", "A reflectance is a flat surface's at normal incidence, and the colour is that of its mirror reflection in daylight. They and ε are means over polarisations. The film is free-standing and has that mean ε, and the sunlight is AM1.5G. The sphere is far smaller than the wavelength, and a value for a range is a mean over photon energy. The dip is the lowest clear local minimum from 390 to 750 nm, and its place is only rough.", "r²SCAN puts the filled d bands of Cu too high, so any transitions from them begin too low, in a true metal by some tenths of an eV. These are the figures of the magnetic order that is given, and can change much with that order. The plasma energy and colour can be far off if the moments are false.", "The lowest plasmon is taken as the first energy at which ε₁ rises through zero with an ε₂ under 2, or under 5 if that zero is sharp. The strongest peak of energy loss can lie far higher. Over 8 eV ε₁ often grazes zero, so the plasmon can be many eV wide, and another zero could have counted. Its energy hasn't been tested against measurement."], "caution": "The crystal's structure or ground state is in some doubt; see the notes after the results.", "values": {"unscreened_plasma_energy_of_free_electrons_eV": 4.33, "least_unscreened_plasma_energy_over_polarisations_eV": 2.47, "polarisation_of_plasmon_and_onset": "across c", "lowest_plasmon_eV": 16.54, "interband_onset_eV": null, "reflectance_percent": {"450 nm": 49, "550 nm": 46, "633 nm": 47, "650 nm": 47}, "permittivity_at_633_nm": {"ε1": 6.1, "ε2": 16}, "dip_in_reflectance": {"wavelength_nm": 530, "reflectance_percent": 46}, "interband_ε2": {"0.5 eV": 32, "0.75 eV": 28, "1 eV": 23, "1.25 eV": 18, "1.5 eV": 18, "2 eV": 16, "3 eV": 16, "5 eV": 12}, "colour_CIELAB": {"L*": 74, "a*": 2, "b*": -3, "C*": 3}, "sunlight_absorbed_by_an_opaque_piece_percent": 47, "daylight_through_a_10_nm_film_percent": 27, "width_of_hyperbolic_range_eV": 0.0, "absorption_of_a_small_sphere_in_water_um2_per_um3": {"400 to 700 nm": 12, "700 to 1350 nm": 6.2}, "mean_interband_ε2_from_800_to_2500_nm": 23}, "structure": {"cell": {"a": 3.923, "c": 13.074}, "sites": [["V", "4c", 0, 0.5, 0], ["Cu", "4e", 0, 0, 0.1401], ["Sb", "4e", 0, 0, 0.3456]], "relaxed_in": "r²SCAN", "starting_structure": "a calculated one from the Alexandria database"}, "ground_state": {"method": "r²SCAN", "program": "dft", "energy_above_hull_meV_per_atom": 55, "magnetic_order": "antiferromagnetic"}, "notes_on_the_results": {"notes": ["The free electrons' plasma energy is 4.33 eV (5.0 across c and 2.5 along c). The plasmon is given for light polarised across c, where the crystal conducts best. That polarisation's ε₁ first rises through zero at 1.43 eV, but with an ε₂ of 20 that is too damped to count as a plasmon. The lowest zero that is sharp, or has little loss, is the plasmon at 16.54 eV.", "For light polarised across c, the ε₂ of the transitions between bands is already over 1 at 0.3 eV, the lowest energy that is looked at, so no onset is given. A clear window, in which it stays under 1 just above the plasmon, is looked for only where the plasmon lies under 5 eV.", "At 633 nm, depending on the polarisation, it reflects 48% across c and 44% along c, a contrast of 4 points.", "The absorption of a small sphere of it in water has no strong, clear peak between 0.5 and 5 eV, but rises to 43 μm² per μm³ by 5 eV. The sphere's plasmon needs ε₁ near −3.5 and a small ε₂.", "From 0.46 eV to 1.43 eV, ε₁ is negative for one polarisation and positive for another, and that is the widest of several such stretches. But to count as hyperbolic it has to be larger in size than ε₂ in both, and no such range is 0.05 eV wide. Within that stretch it comes nearest at 0.68 eV, where ε is −37 + 39i across c and 15 + 23i along c.", "The remaining notes are on the crystal's structure and ground state.", "Only some starts reach its moments, and DFT often gives such a metal moments that the real one lacks, so this one's may not be real."]}, "run_times": {"this_property": ["r²SCAN single point with independent-particle optics (6 atoms, 1,024 k-points, 512-point k-mesh for the optics, 89 bands, k·p interpolation between the k-points, spin-polarised): 85 s on 16 vCPUs (Intel Xeon)."]}}